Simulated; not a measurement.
{"material": "rutile TiO₂ with 2 Al for Ti and 1 O vacancy in 8 formula units, with its cations in a quasi-random order, stress-free", "wanted": "its permittivity, soft modes and gap, as a capacitor's dielectric", "series": ["rutile TiO₂ with n times 2 Al for Ti and 1 O vacancy, with its cations in a quasi-random order, stress-free: the share changes"], "method": "Plane-wave PAW DFT in VASP 6.6.1 (a patched build, r10 and r13), at 0 K and without spin, in a neutral periodic cell, Ti₆Al₂O₁₅. It has a cutoff of 600 eV, mostly the GW potentials, a correction for Pulay stress, and 16 k-points, moved a quarter of a step off Γ. Its cations' order is the one in that cell whose pair correlations are nearest to a random alloy's. The learned potential PET-MAD relaxed all 8 distinct arrangements of its vacancies. It then searched for distortions from 178 shaken starts, and PBEsol relaxed its lowest 6 minima and went on from the lowest. The arrangements had two searches, of which the second and longer favoured symmetric ones, and replaced the first only if PBEsol put it 3 meV per formula unit lower. As the cell repeats, its added Al atoms form endless rows of sites under 4.7 Å apart. Each functional relaxed the atoms and the lattice itself, and went on downhill wherever a vibration at Γ was unstable, alone or with a strain, whose stiffness was taken from the learned potential. So only distortions with this cell's period were tried. Force constants are by central differences: along all 66 directions in PBEsol, and along the soft and polar ones (9 in r²SCAN+rVV10 and 9 in the LDA) in the others, with PBEsol's between the rest. Optical permittivities and Born charges are by perturbation theory, which VASP doesn't have for meta-GGAs. So each permittivity that is labelled r²SCAN+rVV10 has that functional's structure and forces, but PBEsol's optical part and Born charges on that structure. For fields of 1 MV/cm, the atoms are relaxed at fixed strain under the field's forces on their zero-field Born charges, with the symmetry that the field leaves. Gaps are on a finer mesh through Γ. A hybrid's is for the r²SCAN+rVV10 structure, as PBEsol's gap there plus the hybrid's change from it on a coarse mesh. The dielectric-dependent hybrid is PBE0 with its share of exact exchange set to 1 over PBEsol's mean optical permittivity there.", "definitions": "Permittivities are relative and at fixed strain, for one domain with classical ions at 0 K, and have no part from moving walls, hopping defects or carriers. a, b and c are the conventional axes of the ideal rutile structure, as this cell deforms them. Where it shears them, values along a, b and c are along the three perpendicular directions that lie nearest to them. A mean is a third of the trace. A numerical range is for every force constant being 0.1 eV/Å² stiffer or softer, and a permittivity is given as over a value where a direction that carries a dipole is too flat to resolve. The permittivity between two fields is the change in electric displacement over the change in field, each applied to the relaxed cell. An axis's soft mode is the lowest transverse vibration that gives at least a tenth of the ions' permittivity along it, or else the one that gives most. Where several give about a tenth, a slight change in the forces can change which that is. A negative frequency is an imaginary one. A polar distortion is one that allows a polarisation which the ions on their ideal sites wouldn't, and may be only a dopant's off-centring. Shifts are from the nearest ideal sites, less the anions' mean shift. Their polarisation has no part from the electrons, and includes that of the atoms that move around a dopant or vacancy, which isn't ferroelectricity. Space groups hold within 0.012 Å, and coordinations are Hoppe's effective ones. A cell's framework is the bonds of the cations on Ti's sites, up to 1.3 times each one's mean length. The cell counts as its phase while it keeps most of the ideal framework's bonds, gains few others, and keeps roughly its shape, so it may be tilted, distorted, or rebuilt around a dopant.", "known_errors": ["Against measurements, where the first method is judged by marks that were set beforehand. In these checks alone, a cell with any polar distortion counts as having a 1/ε of 0, since none of the measured crystals is ferroelectric.", "1/ε of rutile, anatase, SnO₂ and GeO₂ at room temperature, in r²SCAN+rVV10, PBEsol and the LDA: 7 values are off by a mean 27%, 31% and 21%, or with signs −23%, −31% and −19% (mark 20%). That misses.", "1/ε of rutile, titanates and BaZrO₃ under 50 K, in r²SCAN+rVV10, PBEsol and the LDA: 6 values are off by a mean 32%, 49% and 31%, or with signs −27%, −49% and −2.7% (mark 20%). That misses.", "1/ε between undoped oxides or their axes, in r²SCAN+rVV10, PBEsol and the LDA: 20 changes are off by 23%, 24% and 26% of their mean size (mark 50%); the sign is right in 20, 20 and 20 of 20 (mark 80%). That passes. Scored again afterwards, with each polar cell's own permittivity: 20 changes are off by 24%, 26% and 26% of their mean size; the sign is right in 20, 19 and 20 of 20.", "1/ε with doping or alloying, in rutile, perovskites and MgO, where Al in rutile has only a sign, in r²SCAN+rVV10, PBEsol and the LDA: 7 changes are off by 132%, 122% and 136% of their mean size (mark 50%); the sign is right in 8, 5 and 7 of 10 (mark 80%). That misses. Scored again afterwards, with each polar cell's own permittivity: 7 changes are off by 62%, 72% and 63% of their mean size; the sign is right in 8, 6 and 7 of 10.", "SrTiO₃'s permittivity between ±1 MV/cm at room temperature, from a fit that is probably extrapolated, and which of two directions in rutile a field lowers more, in r²SCAN+rVV10, PBEsol and the LDA: 1 value is off by 39%, 54% and 17%, or with signs 39%, 54% and 17% (mark 30%); the sign is right in 1, 1 and 1 of 1 (mark 100%). That misses.", "Undoped oxides' soft modes at room temperature, in r²SCAN+rVV10, PBEsol and the LDA: 11 values are off by a mean 17%, 27% and 15%, or with signs −14%, −27% and −9% (mark 15%). That misses.", "Undoped oxides' lattice constants at room temperature, in r²SCAN+rVV10, PBEsol and the LDA: 12 values are off by a mean 0.2%, 0.3% and 1.2%, or with signs −0.2%, −0.3% and −1.2% (mark 0.5%). That passes.", "Undoped oxides' optical permittivity, which for the first method is PBEsol's on its structure, in r²SCAN+rVV10, PBEsol and the LDA: 7 values are off by a mean 15%, 16% and 15%, or with signs 15%, 16% and 15% (mark 10%). That misses.", "Undoped oxides' gaps, mostly optical ones, in HSE06, the dielectric-dependent hybrid, r²SCAN+rVV10, PBEsol and the LDA: 18 values are off by a mean 8%, 6%, 29%, 42% and 40%, or with signs −2.6%, 3.0%, −29%, −42% and −40% (mark 10%); 11 changes are off by 38%, 20%, 38%, 48% and 43% of their mean size (mark 50%); the sign is right in 10, 11, 10, 9 and 10 of 11 (mark 80%). That passes.", "Undoped rutile TiO₂ is much too soft here. Its permittivity in r²SCAN+rVV10 is about 270 along a and 440 along c, against a measured 90 and 167 at room temperature, and 115 and 251 at 4 K (Samara and Peercy). So it probably turns polar too readily with strain or dopants. In PBEsol even the stress-free crystal distorts, by its vibration at (½, ½, ¼), which the real one doesn't.", "A ferroelectric cell's permittivity is that of one frozen domain. So a dopant or strain that makes it more polar can lower it here, and yet raise it at room temperature, by bringing the Curie point nearer. No such permittivity has a check against measurements.", "A finer k-mesh moved a soft mode's force constant by up to 0.1 eV/Å² in rutile, anatase and SrTiO₃, which is about 3% of a permittivity of 100, and 30% of one of 1,000. Equivalent axes can differ by as much. Four cases were repeated whole on finer meshes, which moved their gaps by under 1%.", "In the first 63 repeats in Quantum ESPRESSO, with other potentials, PBEsol's 1/ε differed by a median 3%. Soft crystals differed more: KTaO₃'s permittivity was about 330 here and 2,500 there, and BaO's 109 and 75.", "A doped cell is one arrangement, and not an average over them. So the arrangement, and the cell's shape, can decide the sign of a change, and of a trend with the share.", "The learned potential slightly favours polar forms. Of the first 135 cells that were searched again from another seed, two ended lower, by 1 and 4 meV per formula unit. "], "static_permittivity_along_a_b_c": {"r²SCAN+rVV10": [43.6, 43.6, 34.0], "PBEsol": [48.2, 48.2, 37.0], "LDA": [44.8, 44.8, 34.4]}, "mean_static_permittivity": {"r²SCAN+rVV10": 40.4, "PBEsol": 44.5, "LDA": 41.3}, "principal_static_permittivities": {"r²SCAN+rVV10": [30.2, 39.8, 51.4], "PBEsol": [31.9, 42.8, 58.7], "LDA": [31.6, 40.5, 51.8]}, "optical_permittivity_along_a_b_c": {"PBEsol on the r²SCAN+rVV10 structure": [5.76, 5.76, 6.33], "PBEsol": [5.72, 5.72, 6.31], "LDA": [5.82, 5.82, 6.39]}, "along b (the most polarisable axis in PBEsol)": {"static_permittivity's_numerical_range": {"r²SCAN+rVV10": [42.7, 44.7], "PBEsol": [46.8, 49.7], "LDA": [43.7, 45.9]}, "permittivity_between_fields_of_±1_MV_per_cm": {"r²SCAN+rVV10": 43.8, "PBEsol": 48.2, "LDA": 44.6}, "polarisation_gained_in_each_field_uC_per_cm2": {"r²SCAN+rVV10": [3.85, 3.73], "PBEsol": [4.24, 4.13], "LDA": [3.92, 3.8]}, "energy_stored_in_each_field_J_per_cm3": {"r²SCAN+rVV10": [1.93, 1.86], "PBEsol": [2.12, 2.05], "LDA": [1.96, 1.87]}}, "soft_mode_along_a_b_c_per_cm": {"r²SCAN+rVV10": [118, 118, 193], "PBEsol": [83, 83, 184], "LDA": [90, 90, 190]}, "its_share_of_the_ions'_permittivity": {"r²SCAN+rVV10": [0.15, 0.15, 0.14], "PBEsol": [0.14, 0.14, 0.16], "LDA": [0.12, 0.12, 0.14]}, "the_cell's_lowest_and_highest_optical_vibration_per_cm": {"PBEsol": [83, 851]}, "gap_eV": {"r²SCAN+rVV10": 2.61, "PBEsol": 2.22, "LDA": 2.19, "HSE06": 3.83, "dielectric-dependent hybrid": 3.79}, "dielectric-dependent_hybrid's_share_of_exact_exchange": 0.168, "space_group": {"r²SCAN+rVV10": "Cm, whose arrangement is itself polar", "PBEsol": "Cm, whose arrangement is itself polar", "LDA": "Cm, whose arrangement is itself polar"}, "a_b_c_A": {"r²SCAN+rVV10": [4.555, 4.555, 2.941], "PBEsol": [4.568, 4.568, 2.936], "LDA": [4.521, 4.521, 2.918]}, "angles_deg": {"r²SCAN+rVV10": [90.0, 90.0, 92.1], "PBEsol": [90.0, 90.0, 92.3], "LDA": [90.0, 90.0, 92.1]}, "volume_per_formula_unit_A3": {"r²SCAN+rVV10": 30.49, "PBEsol": 30.6, "LDA": 29.81}, "mean_polar_shift_of_Ti_along_a_b_c_A": {"r²SCAN+rVV10": [-0.072, 0.072, 0.007], "PBEsol": [-0.074, 0.074, 0.008], "LDA": [-0.076, 0.076, 0.008]}, "polarisation_of_the_ions'_shifts_by_formal_charges_uC_per_cm2": {"r²SCAN+rVV10": 9.2, "PBEsol": 9.2, "LDA": 10.2}, "what_explains_them_in_r²SCAN+rVV10": {"by_element": {"Ti": {"mean_bond_A": 1.921, "shortest_bond_A": 1.741, "coordination": 5.3, "largest_shift_A": 0.33, "mean_PBEsol_born_charge_along_a_b_c_e": [5.61, 5.61, 5.98]}, "Al": {"mean_bond_A": 1.886, "shortest_bond_A": 1.807, "coordination": 5.5, "largest_shift_A": 0.35, "mean_PBEsol_born_charge_along_a_b_c_e": [2.83, 2.83, 4.04]}, "O": {"largest_shift_A": 0.16, "mean_PBEsol_born_charge_along_a_b_c_e": [-2.62, -2.62, -2.93]}}, "framework's_bonds": {"ideal": 45, "lost": 0, "new": 0}, "cations_on_the_sites_beside_each_anion_vacancy": ["Al Ti Ti"], "valence_edge": {"over_the_mean_potential_at_the_oxygen_cores_eV": 122.67, "elements'_shares": {"O": 0.98}}, "conduction_edge": {"over_the_mean_potential_at_the_oxygen_cores_eV": 125.28, "elements'_shares": {"Ti": 0.96}}}, "changes": {"from": "rutile TiO₂, stress-free", "1000 over the mean static permittivity": {"r²SCAN+rVV10": 21.6, "PBEsol": 20.4, "LDA": 20.1, "methods_agree_on_the_sign": "yes"}, "the permittivity between fields of ±1 MV/cm along the most polarisable axis": {"r²SCAN+rVV10": -260.2, "PBEsol": -366.8, "LDA": -227.4, "methods_agree_on_the_sign": "yes"}, "the gap, in eV": {"r²SCAN+rVV10": 0.4, "PBEsol": 0.35, "LDA": 0.35, "HSE06": 0.43, "dielectric-dependent hybrid": 0.79, "methods_agree_on_the_sign": "yes"}}, "r²SCAN+rVV10_structure": {"cell_A": [[4.469, 4.469, 0.0], [4.639, -4.639, 0.001], [-4.554, 0.085, -5.883]], "fractional_positions": {"Ti": "0.3713 0.8433 0.7426; 0.8868 0.3659 0.7735; 0.2704 0.2372 0.5409; 0.6271 0.1453 0.2542; 0.9806 0.9469 0.9611; 0.7353 0.7499 0.4706", "Al": "0.1248 0.6800 0.2496; 0.5044 0.5060 0.0087", "O": "0.3853 0.1844 0.7705; 0.3808 0.5692 0.7617; 0.0538 0.7434 0.4862; 0.4323 0.7434 0.4862; 0.1253 0.9560 0.2507; 0.2013 0.5075 0.0146; 0.8727 0.0627 0.7455; 0.8679 0.6622 0.7359; 0.5493 0.2550 0.4997; 0.9505 0.2550 0.4997; 0.6219 0.4293 0.2438; 0.2990 0.0041 0.9986; 0.6996 0.0041 0.9986; 0.6214 0.8216 0.2428; 0.8133 0.5075 0.0146"}}, "run_times": ["a search with the learned potential PET-MAD, 6 runs (10 to 24 atoms): 32 to 132 s each on 16 vCPUs (AMD EPYC, Intel Xeon).", "a search with the learned potential PET-MAD, 4 runs (23 atoms): 114 to 406 s each on 32 vCPUs (AMD EPYC).", "PBEsol relaxation in VASP, 26 runs (10 to 24 atoms): 11 to 577 s each on 16 vCPUs (AMD EPYC, Intel Xeon).", "PBEsol forces on displaced atoms in VASP, 17 runs (23 to 24 atoms): 512 to 1,108 s each on 16 vCPUs (AMD EPYC, Intel Xeon).", "r²SCAN+rVV10 relaxation in VASP, 6 runs (10 to 24 atoms): 203 to 1,492 s each on 16 vCPUs (AMD EPYC).", "PBEsol permittivity and Born charges by perturbation theory in VASP, 4 runs (23 to 24 atoms): 408 to 1,226 s each on 16 vCPUs (AMD EPYC).", "r²SCAN+rVV10 forces on displaced atoms in VASP, 8 runs (23 to 24 atoms): 572 to 892 s each on 16 vCPUs (AMD EPYC, Intel Xeon).", "LDA relaxation in VASP, 6 runs (10 to 24 atoms): 18 to 877 s each on 16 vCPUs (AMD EPYC, Intel Xeon).", "LDA forces on displaced atoms in VASP, 4 runs (23 to 24 atoms): 80 to 819 s each on 16 vCPUs (AMD EPYC, Intel Xeon).", "r²SCAN+rVV10 relaxation under constant forces in VASP, 2 runs (23 atoms): 1,134 to 1,144 s each on 16 vCPUs (AMD EPYC, Intel Xeon).", "r²SCAN+rVV10 levels on a fine mesh in VASP (23 atoms): 390 s on 16 vCPUs (AMD EPYC).", "PBEsol relaxation under constant forces in VASP, 2 runs (23 atoms): 199 to 262 s each on 16 vCPUs (AMD EPYC, Intel Xeon).", "PBEsol levels on a fine mesh in VASP, 7 runs (10 to 24 atoms): 49 to 387 s each on 16 vCPUs (AMD EPYC, Intel Xeon).", "LDA permittivity and Born charges by perturbation theory in VASP (23 atoms): 754 s on 16 vCPUs (AMD EPYC).", "LDA relaxation under constant forces in VASP, 2 runs (23 atoms): 166 to 250 s each on 16 vCPUs (AMD EPYC, Intel Xeon).", "LDA levels on a fine mesh in VASP (23 atoms): 168 s on 16 vCPUs (Intel Xeon).", "HSE06 single point in VASP, 6 runs (10 to 24 atoms): 59 to 1,007 s each on 32 vCPUs (AMD EPYC, Intel Xeon).", "dielectric-dependent hybrid single point in VASP (23 atoms): 507 s on 32 vCPUs (AMD EPYC)."]}